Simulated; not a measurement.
{"formula": "In6SbO12", "space_group": "R-3", "property": "Bader charges", "method": {"name": "r²SCAN, with Bader's analysis of the density", "program": "our DFT code", "known_error": "In our tests on over 100 crystals, our DFT code's and VASP's mean charges of an element differed by 0.01 e in the median, and by about 0.3 e at most, in perchlorates, where our DFT code's match a calculation with all the electrons."}, "notes": ["Sites are numbered by element in the order of the structure's list, and are given only where an element's atoms differ by 0.05 e or more.", "A Bader charge is not an oxidation state: in a salt it's usually smaller, and in an alloy it also counts how the atoms share the space.", "Our own script averages the atoms' charges, and gives any maximum of the density on a bond between two like atoms of a non-metal or metalloid to those atoms.", "Electrons between the atoms, as in an electride, count as an atom's unless the density has a maximum there.", "The values leave out spin–orbit coupling.", "The remaining notes are on the crystal's structure and ground state.", "r²SCAN can give a metal moments that are too large, or that the real one lacks, and can choose the wrong order."], "caution": "The crystal's structure or ground state is in some doubt; see the notes after the results.", "values": {"mean_charges_e": {"In": 2.0, "Sb": 3.06, "O": -1.25}, "charges_of_unlike_sites_e": {"O1": -1.22, "O2": -1.29}, "mean_basin_volumes_Å3": {"In": 11.7, "Sb": 9.1, "O": 12.9}}, "structure": {"cell": {"a": 9.501, "c": 8.965}, "sites": [["In", "18f", 0.0416, 0.2552, 0.6491], ["Sb", "3a", 0, 0, 0], ["O", "18f", 0.0271, 0.2195, 0.3969], ["O", "18f", 0.0312, 0.1926, 0.885]], "relaxed_in": "r²SCAN", "starting_structure": "a calculated one from the Alexandria database"}, "ground_state": {"method": "r²SCAN", "program": "our DFT code", "energy_above_hull_meV_per_atom": 68, "magnetic_order": "ferromagnetic"}, "notes_on_the_results": {"notes": ["The remaining notes are on the crystal's structure and ground state.", "The ground state's Fermi level lies about 0.1 eV below a gap of about 1.9 eV, with 1 hole between them for every 19 atoms. The crystal's carriers and moments are those of holes in its anions' p bands. A functional without exact exchange spreads such holes too far, and so can a hybrid on the same symmetric structure. A real crystal would probably trap them, on single anions or in bonds between two, and not be a magnetic metal."]}, "run_times": {"this_property": ["Our DFT code, r²SCAN single point with Bader charges (19 atoms, 432 k-points, spin-polarised): 43 s on 16 vCPUs (AMD EPYC)."]}}